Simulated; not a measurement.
{"property": "binding energies and charge levels of a defect pair", "host": "zinc-blende GaAs", "formula": "GaAs", "space_group": "F-43m", "defect": "Si on a site of As next to Si on a site of As", "symbol": "Si_As–Si_As", "method": "The defects' values and the gaps are calculated by DFT, and not measured. The main ones are the hybrid HSE06's, with r²SCAN's beside them where those were obtained. The program is the DFT code, a plane-wave PAW code, at 420 eV, with one mean-value k-point in each supercell. In every functional the cell is held at r²SCAN's lattice, and the host's sites and the distances between them are r²SCAN's. At each charge r²SCAN relaxed many starts in the small cell (sites, bonds made or broken, spins and random moves), and the best of those in the main cell. HSE06 then relaxed the best few at the charges that might be stable, with further starts where a carrier might settle on one atom. In the main cell the lowest states' energies add r²SCAN's change from that k-point to a 2×2×2 mesh. Charged cells have Kumagai and Oba's correction (Phys. Rev. B 89, 195205), by our own code, with the static permittivity. Band edges are the perfect crystal's in the same functional, a hybrid's from a coarse mesh plus r²SCAN's change to a fine one, and they aren't shifted to the measured gap. As a check of the size, r²SCAN's lowest structures were relaxed again in the large cell. There is no spin–orbit coupling, dispersion term or vibrational energy. Each run's spin is collinear and fixed. Open shells with no net spin were tried only on dangling bonds in a covalent crystal, or where some moments had turned over by themselves. Holes on separate anions were mostly tried only with parallel spins, so their net spin is undecided.", "known_error": "Against 60 measured levels of pairs, most of them in Si and none a deep one in an oxide, this method's HSE06 missed by 0.09 eV on average and by at most 0.42, so close levels or spins may be in the wrong order, and 14 of the 60 came out metastable or at or beyond a band's edge. Against 18 measured binding energies HSE06 missed by 0.21 eV on average and by at most 0.74, nearly always binding too strongly. Other functionals' values weren't checked against measurements. Levels in wide-gap oxides and nitrides are probably less sure, since they move with the share of exact exchange. The large cell moved about 95% of r²SCAN's levels and bindings by 0.09 eV or less, though it tends to move a layered host's further. Searching 61 defects again, with three times the random moves, found a lower state in HSE06 for 5 of them, by 0.2 to 0.5 eV, and at 7 of 183 stable charges.", "definitions": "The two parts are nearest neighbours of their kinds of site, and an interstitial lies beside its partner or on an atom beside it. A binding energy is the separate parts' energy less the pair's, so it's positive where they attract. At a fixed charge the parts share it in the cheapest way that their counted states allow, which may leave a hole (h⁺) or an electron (e⁻) to the crystal. At a given Fermi level each has its own stable charge, and electrons come and go at that level. A neutral defect is the lowest of its neutral state and its charged ones with their carriers given to the crystal, at the band's edge or self-trapped. Each charge has the lowest sites, shape and spin that were found for it, so a level may join states on unlike sites. Levels are thermodynamic. Stable charges, structures and unlabelled values are HSE06's. A level at or just beyond an edge is of a localised state, and may lie inside the real gap, above all where HSE06's is too narrow. Another functional's values are for the same charges, from its own valence band, and may lie outside its own gap. They're left out where no such state was obtained in it, or its lowest isn't counted. A state isn't counted if a carrier has over 30% of its weight spread on the far half of the atoms, so shallow, hydrogen-like levels are missing, and such a donor or acceptor shows as charged across the gap. Nor is one in which the host breaks down at an extreme charge, by joining its anions with more holes than the parts bring or by further atoms leaving their sites, though most that have a milder charge's shape do count, as do most pairs with v_O at +2. Such states weren't searched in full. A state's energy is its cell's less the perfect cell's, with its electrons exchanged at the valence band's top and no reservoir for its atoms. Its nearest atoms are in Å from its middle. An atom's moment is the spin in its share of the cell, which can be a neighbour's dangling bond's. A small v is a vacancy.", "notes_with_values_in_HSE06_unless_they_name_another_method": [], "band_gap_eV": {"HSE06": 1.35, "r2SCAN": 0.96}, "binding_energies": {"at_fixed_charge": [{"reaction": "Si_As(-1) + Si_As(-1) + 2 h⁺ → Si_As–Si_As(0)", "binding_eV": {"HSE06": 0.16}}, {"reaction": "Si_As(-1) + Si_As(-1) + h⁺ → Si_As–Si_As(-1)", "binding_eV": {"HSE06": 0.05}}, {"reaction": "Si_As(-1) + Si_As(-1) → Si_As–Si_As(-2)", "binding_eV": {"HSE06": -0.28, "r2SCAN": -0.28, "r2SCAN_in_the_large_cell": -0.28}}], "by_fermi_level_in_HSE06": [{"fermi_level": "the valence band's top", "reaction": "Si_As(-1) + Si_As(-1) → Si_As–Si_As(0) + 2 e⁻", "binding_eV": {"HSE06": 0.16}}, {"fermi_level": "mid-gap", "reaction": "Si_As(-1) + Si_As(-1) → Si_As–Si_As(-2)", "binding_eV": {"HSE06": -0.28}}, {"fermi_level": "the conduction band's bottom", "reaction": "Si_As(-1) + Si_As(-1) → Si_As–Si_As(-2)", "binding_eV": {"HSE06": -0.28}}], "between_neutral_defects_in_HSE06": {"binding_eV": {"HSE06": 0.16}, "with_their_carriers_in_the_crystal": ["Si_As(-1)"]}, "further_apart_in_r2SCAN": {"charge": -2, "about": "Some pairings beyond nearest neighbours, on the nearest pair's kinds of site, each relaxed once at its spin, with no search. A negative energy means that it's bound more strongly.", "pairings": [{"sites_apart_Å": 5.67, "energy_above_the_nearest_pair_eV": {"r2SCAN": -0.09}}]}}, "stable_charges_in_HSE06": [0, -1, -2], "charge_transition_levels": [{"transition": "(0/-1)", "above_valence_band_eV": {"HSE06": 0.11, "r2SCAN": 0.08}, "below_conduction_band_in_HSE06_eV": 1.24}, {"transition": "(-1/-2)", "above_valence_band_eV": {"HSE06": 0.33, "r2SCAN": 0.25, "r2SCAN_in_the_large_cell": 0.25}, "below_conduction_band_in_HSE06_eV": 1.01}], "parts_alone": {"Si_As": {"stable_charges_in_HSE06": [-1], "charge_transition_levels": []}}, "states": [{"method": "HSE06, with r²SCAN's change to the finer mesh in its energy", "charge": 0, "stable_for_fermi_levels_eV": [0.0, 0.11], "net_spin_μB": 0, "structure": "One Si lies on a 4-fold site of As, with 4 Ga at 2.38 to 2.47 Å. One Si lies on a 4-fold site of As, with 4 Ga at 2.38 to 2.46 Å. Those two atoms are 3.87 Å apart.", "energy_eV": {"HSE06": 8445.672}, "of_which_Kumagai_Oba_correction_eV": 0, "nearest_atoms": ["Si 0.00 1.37 1.37", "Si 0.00 -1.37 -1.37", "Ga 1.34 2.78 0.00", "Ga 1.34 -0.01 -2.79", "Ga 1.34 0.00 2.78", "Ga 1.34 -2.79 -0.01", "Ga -1.49 2.74 2.75", "Ga -1.53 -0.01 -0.01", "Ga -1.49 -2.75 -2.75"]}, {"method": "HSE06, with r²SCAN's change to the finer mesh in its energy", "charge": -1, "stable_for_fermi_levels_eV": [0.11, 0.33], "net_spin_μB": 1, "structure": "One Si lies on a 4-fold site of As, with 4 Ga at 2.38 to 2.44 Å. One Si lies on a 4-fold site of As, with 4 Ga at 2.38 to 2.43 Å. Those two atoms are 3.93 Å apart. Its largest moments, in μB, are 0.14 on Si and 0.14 on Si.", "energy_eV": {"HSE06": 8445.782}, "of_which_Kumagai_Oba_correction_eV": 0.14, "nearest_atoms": ["Si 0.00 1.39 1.39", "Si 0.00 -1.39 -1.39", "Ga 1.36 -0.02 -2.78", "Ga 1.36 2.78 0.02", "Ga 1.36 0.02 2.78", "Ga 1.36 -2.78 -0.02", "Ga -1.43 2.76 2.77", "Ga -1.43 -2.77 -2.76", "Ga -1.43 -0.01 0.00"]}, {"method": "HSE06, with r²SCAN's change to the finer mesh in its energy", "charge": -2, "stable_for_fermi_levels_eV": [0.33, 1.35], "net_spin_μB": 0, "structure": "One Si lies on a 4-fold site of As, with 4 Ga at 2.37 to 2.38 Å. One Si lies on a 4-fold site of As, with 4 Ga at 2.37 to 2.38 Å. Those two atoms are 4.00 Å apart.", "energy_eV": {"HSE06": 8446.116}, "of_which_Kumagai_Oba_correction_eV": 0.428, "nearest_atoms": ["Si 0.00 1.41 1.42", "Si 0.00 -1.41 -1.42", "Ga -1.34 -2.80 -2.79", "Ga -1.34 2.79 2.80", "Ga 1.40 -0.05 -2.77", "Ga 1.40 2.77 0.05", "Ga 1.40 0.04 2.77", "Ga 1.39 -2.77 -0.05", "Ga -1.30 0.00 0.00"]}], "search": {"charges_tried": [-4, -3, -2, -1, 0, 1, 2], "r2SCAN_relaxations_in_the_small_cell": 235, "r2SCAN_relaxations_in_the_main_cell": 11, "HSE06_relaxations": 3}, "host_crystal": {"lattice": "relaxed in r²SCAN", "primitive_cell_Å": ["2.8335 -2.8335 0.0000", "-2.8335 0.0000 -2.8333", "2.8335 2.8335 0.0000"], "atoms_Å": ["Ga 0.0000 0.0000 0.0000", "As 1.4167 -1.4167 -1.4167"], "static_permittivity_in_r2SCAN_xx_yy_zz": [13.6, 13.6, 13.6], "supercells": {"small": {"atoms": 64, "nearest_image_Å": 11.3}, "main": {"atoms": 216, "nearest_image_Å": 17.0, "matrix": [[3, 6, 3], [3, 0, 3], [3, 0, -3]], "k_point": [0.23, -0.23, -0.25]}, "large": {"atoms": 440, "nearest_image_Å": 23.7}}}, "run_times": ["search of many r²SCAN relaxations, four at a time, in the small cell, 9 runs (64 atoms): 625 to 1,493 s each on 16 vCPUs (AMD EPYC).", "r²SCAN relaxation, in the main cell: 72 s on 32 vCPUs (AMD EPYC).", "r²SCAN relaxation, in the main cell, 12 runs: 6 to 11 s each on one H100.", "HSE06 band edges, in the primitive cell (2 atoms): 15 s on 32 vCPUs (AMD EPYC).", "r²SCAN band edges, in the primitive cell, 2 runs (2 atoms): 6 to 25 s each on 32 vCPUs (AMD EPYC).", "HSE06 relaxation, in the main cell, 4 runs: 16 to 43 s each on one H100.", "r²SCAN single point, in the main cell on 2×2×2 k-points: 273 s on 32 vCPUs (AMD EPYC).", "r²SCAN single point, in the main cell on 2×2×2 k-points, 7 runs: 11 to 20 s each on one H100.", "r²SCAN single point, in the main cell, 3 runs: 5 to 8 s each on one H100.", "r²SCAN relaxation, in the large cell, 4 runs: 14 to 42 s each on one H100."]}